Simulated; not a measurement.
{"material": "Pm-3m Ni₃Ge(110) on P4/mmm TiAlN₂(001) [rock salt (100)]", "family": "joints between two conductors", "design": {"substrate": "TiAlN2", "film": "Ni3Ge", "fit": 1}, "method": "One abrupt interface between two stoichiometric slabs in vacuum, at 0 K, with the film strained to the substrate. Indices are on the axes of each space group's standard setting. Each crystal was relaxed beforehand in r²SCAN+rVV10 in VASP. The learned potential PET-MAD ranked its faces and endings, and with D3 chose the arrangement, and but for magnetic metals and some other magnets set the film's thinning and inner displacements and each slab's far face, which DFT holds as they are. r²SCAN+rVV10 in our DFT code (PAW, 480 eV, dipole correction) relaxed up to 6 Å on each side of the interface, and the same atoms of each slab alone, for up to three pairs of endings. The values are those of the pair with the highest work of separation less the cost of its two cuts, which is the potential's less what the bare slabs gain in DFT.", "check_against_measurements": {"summary": "The works were compared with published values for 30 pairs. The 6 pairs of solid elements, whose values rest on estimated surface energies, were 0.27 J/m² off (root mean square), but the 24 of a metal on a carbide, nitride or boride, mostly measured as liquid drops and then raised by 28% (the median by which the solid metals' calculated surface energies exceed their liquids' measured surface tensions), were 1.3 J/m² too high on average, and their differences hardly beat predicting none (1.15 against 1.26 J/m²). The work functions of 41 faces, nearly all of elements, were 0.31 eV off, and 0.11 eV too low on average. Works between other compounds, and the distance, are unchecked. About a fifth of the library was added after this comparison: most of its magnets, ordered alloys and semimetals, every crystal of over 24 atoms, and those with Pr, Nd or a noble gas.", "properties": {"work of separation": {"bar": "missed, with an error in a change of 1.18 J/m², against a bar of 0.45 and 1.44 for predicting no change", "least_change_taken_as_resolved": "1.45 J/m²"}, "contact potential": {"bar": "missed, with an error in a change of 0.41 eV, against a bar of 0.30 and 0.82 for predicting no change", "least_change_taken_as_resolved": "0.45 eV"}}}, "warnings": ["Under this face, TiAlN₂'s ordered cell has planes with unlike shares of Al and Ti, where a random alloy's are alike. So its bare levels and the values belong to this ordering and ending, and needn't be the alloy's.", "TiAlN₂ is a small ordered cell, which stands for a crystal whose mixed atoms are usually disordered.", "Nothing tests how far the two crystals would react in time, or whether this interface could be grown. Other faces, endings or oxygen contents can give very different values."], "substrate": {"formula": "TiAlN2", "space_group": "P4/mmm", "lattice_lengths_A": [2.923, 2.923, 4.207], "face": "(001)", "cells_in_the_ending": 1, "outer_planes_before_relaxing": "TiN, AlN at 2.1 Å", "on_the_relaxed_bare_face": "each element's outermost atom lies at a depth of 0.0 Å for N, 0.0 Å for Ti and 2.1 Å for Al", "bare_work_function_eV": 1.67}, "film": {"formula": "Ni3Ge", "space_group": "Pm-3m", "lattice_lengths_A": [3.523, 3.523, 3.523], "face": "(110)", "cells_in_the_ending": 1, "outer_planes_before_relaxing": "Ni₂, NiGe at 1.2 Å, Ni₂ at 2.5 Å", "on_the_relaxed_bare_face": "each element's outermost atom lies at a depth of 0.0 Å for Ni and 1.0 Å for Ge", "note": "The lattice lengths are the unstrained crystal's, and the bare levels the strained film's.", "bare_work_function_eV": 4.53}, "fit": "3 cells of Ni₃Ge(110) on 6 of TiAlN₂(001), with [1-11] along [100], in 51.3 Å² and 132 atoms; the film is strained by +1.6% and −4.2% in the plane and +1.4% along its normal", "values": {"work_of_separation_J_per_m2": 3.5, "shortest_distance_across_A": 1.92, "contact_potential_eV": 2.86}, "standard_errors": {}, "definitions": {"work_of_separation_J_per_m2": "The energy to part the interface into two relaxed slabs, with the film still strained.", "shortest_distance_across_A": "The shortest distance between an atom of the substrate and one of the film.", "contact_potential_eV": "The film's work function less the substrate's, on the bare faces that join."}, "search": ["the learned potential PET-MAD, with D3's dispersion, relaxed 32 placings of 4 pairs of endings, and has a work of separation of 3.32 J/m² for this one", "TiAlN₂ ends, before relaxing and in one cell of its face, in TiN, AlN at 2.1 Å", "Ni₃Ge ends, before relaxing and in one cell of its face, in Ni₂, NiGe at 1.2 Å, Ni₂ at 2.5 Å", "TiAlN₂'s indices are on its ordered cell's axes, and its (001) is the (100) face of its parent rock salt"], "other_endings": ["in the same DFT with TiAlN₂ ending in AlN, TiN at 2.1 Å, which ranks 0.74 J/m² behind: contact potential +1.92 eV and work of separation 2.75 J/m², with a bare work function of 2.61 eV for TiAlN₂ and Ni–N nearest across (its joined cell's furthest atom, of Al, moved 1.12 Å; less sure, for the start of a reaction or of mixing)", "in the same DFT with Ni₃Ge ending in NiGe, Ni₂ at 1.2 Å, NiGe at 2.5 Å, which ranks 1.05 J/m² behind: contact potential +2.99 eV and work of separation 2.45 J/m², with a bare work function of 4.66 eV for Ni₃Ge and Ni–N nearest across (its joined cell's furthest atom, of Ni, moved 0.44 Å)"], "bonding": "shortest distance across 1.92 Å (Ni–N, the film's atom first); contacts within 1.17 times their covalent radii and 0.7 Å of both atoms' shortest: Ni–N 7.8 per nm² at 1.92–2.05 Å, Ni–Ti 19.5 per nm² at 2.26–2.97 Å", "structure": {"cell_A": [[5.847, 0.0, 0.0], [0.0, 8.77, 0.0], [0.0, 0.0, 38.4]], "symbols": "Al N Ti N Al N Ti N Al N Ti N Al N Ti N Al N Ti N Al N Ti N Al N Ti N Al N Ti N Al N Ti N Al N Ti N Al N Ti N Al N Ti N Al N Ti N Al N Ti N Al N Ti N Al N Ti N Al N Ti N Al N Ti N Ni Ge Ni Ni Ni Ge Ni Ni Ni Ge Ni Ni Ni Ge Ni Ni Ni Ge Ni Ni Ni Ge Ni Ni Ni Ge Ni Ni Ni Ge Ni Ni Ni Ge Ni Ni Ni Ge Ni Ni Ni Ge Ni Ni Ni Ge Ni Ni Ni Ge Ni Ni Ni Ge Ni Ni Ni Ge Ni Ni", "substrate_atoms": 72, "positions_from_the_learned_potential_A": [[5.85, 0.0, 7.42], [1.46, 1.46, 7.33], [1.46, 1.46, 9.49], [5.85, 8.77, 9.5], [0.0, 0.0, 11.58], [1.46, 1.46, 11.58], [1.46, 1.46, 13.66], [5.85, 8.76, 13.63], [5.83, 8.77, 15.73], [1.46, 1.46, 15.68], [1.47, 1.46, 17.75], [5.84, 0.01, 17.63], [5.85, 2.93, 7.42], [1.46, 4.39, 7.33], [1.46, 4.38, 9.49], [5.85, 2.92, 9.5], [0.0, 2.92, 11.58], [1.46, 4.39, 11.58], [1.46, 4.39, 13.67], [5.85, 2.92, 13.64], [5.83, 2.92, 15.77], [1.45, 4.39, 15.73], [1.45, 4.32, 17.94], [0.01, 2.9, 17.79], [5.85, 5.85, 7.42], [1.46, 7.31, 7.33], [1.46, 7.31, 9.49], [5.85, 5.85, 9.5], [0.0, 5.85, 11.58], [1.46, 7.31, 11.58], [1.47, 7.31, 13.67], [0.0, 5.85, 13.64], [0.01, 5.85, 15.77], [1.48, 7.31, 15.74], [1.45, 7.36, 17.98], [0.0, 5.84, 17.71], [2.92, 0.0, 7.42], [4.38, 1.46, 7.33], [4.38, 1.46, 9.49], [2.92, 8.77, 9.5], [2.92, 0.0, 11.58], [4.39, 1.46, 11.58], [4.39, 1.46, 13.67], [2.93, 8.77, 13.63], [2.94, 0.0, 15.78], [4.39, 1.46, 15.71], [4.4, 1.47, 18.11], [2.92, 0.02, 17.79], [2.92, 2.93, 7.42], [4.38, 4.39, 7.33], [4.38, 4.38, 9.49], [2.92, 2.92, 9.5], [2.92, 2.92, 11.58], [4.39, 4.39, 11.58], [4.39, 4.39, 13.66], [2.93, 2.93, 13.63], [2.95, 2.92, 15.72], [4.4, 4.39, 15.72], [4.36, 4.38, 17.88], [2.94, 2.91, 17.61], [2.92, 5.85, 7.42], [4.38, 7.31, 7.33], [4.38, 7.31, 9.49], [2.92, 5.85, 9.5], [2.92, 5.85, 11.58], [4.39, 7.31, 11.58], [4.38, 7.3, 13.66], [2.92, 5.84, 13.64], [2.91, 5.85, 15.79], [4.37, 7.31, 15.72], [4.39, 7.31, 17.89], [2.91, 5.85, 17.76], [0.56, 4.43, 31.07], [2.5, 2.97, 31.07], [4.45, 3.71, 29.91], [2.51, 5.16, 29.91], [2.51, 2.97, 28.61], [0.56, 4.43, 28.62], [2.51, 5.16, 27.37], [4.45, 3.7, 27.37], [0.56, 4.43, 26.11], [2.51, 2.97, 26.11], [4.44, 3.69, 24.89], [2.5, 5.15, 24.86], [2.49, 2.97, 23.55], [0.57, 4.44, 23.62], [2.54, 5.17, 22.35], [4.49, 3.67, 22.46], [0.7, 4.38, 21.16], [2.51, 2.91, 20.94], [4.48, 3.8, 20.11], [2.68, 5.52, 19.68], [2.51, 7.36, 31.07], [4.45, 5.9, 31.07], [0.55, 6.63, 29.91], [4.46, 8.08, 29.91], [4.46, 5.89, 28.61], [2.51, 7.35, 28.62], [4.46, 8.09, 27.37], [0.56, 6.62, 27.37], [2.51, 7.35, 26.11], [4.46, 5.89, 26.11], [0.57, 6.63, 24.85], [4.47, 8.09, 24.89], [4.46, 5.89, 23.65], [2.49, 7.35, 23.61], [4.42, 8.12, 22.46], [0.52, 6.63, 22.29], [2.41, 7.37, 21.12], [4.42, 5.9, 21.25], [0.19, 6.02, 19.6], [4.51, 7.99, 20.1], [4.45, 1.51, 31.07], [0.56, 0.05, 31.07], [2.5, 0.78, 29.91], [0.56, 2.23, 29.91], [0.56, 0.05, 28.61], [4.46, 1.51, 28.62], [0.56, 2.24, 27.37], [2.51, 0.77, 27.37], [4.46, 1.51, 26.11], [0.56, 0.04, 26.11], [2.51, 0.78, 24.83], [0.56, 2.24, 24.83], [0.58, 0.04, 23.56], [4.45, 1.51, 23.6], [0.55, 2.19, 22.29], [2.51, 0.81, 22.28], [4.44, 1.5, 20.96], [0.58, 0.11, 21.0], [2.56, 0.55, 19.74], [0.5, 2.4, 19.76]], "relaxed_positions_A": [[5.85, 0.0, 7.42], [1.46, 1.46, 7.33], [1.46, 1.46, 9.49], [5.85, 8.77, 9.5], [0.0, 0.0, 11.58], [1.46, 1.46, 11.58], [1.46, 1.46, 13.66], [5.85, 8.76, 13.65], [5.82, 8.77, 15.77], [1.47, 1.46, 15.71], [1.47, 1.46, 17.81], [5.84, 0.02, 17.67], [5.85, 2.93, 7.42], [1.46, 4.39, 7.33], [1.46, 4.38, 9.49], [5.85, 2.92, 9.5], [0.0, 2.92, 11.58], [1.46, 4.39, 11.58], [1.46, 4.39, 13.68], [5.85, 2.92, 13.65], [5.83, 2.92, 15.8], [1.46, 4.39, 15.76], [1.46, 4.33, 18.04], [0.02, 2.89, 17.83], [5.85, 5.85, 7.42], [1.46, 7.31, 7.33], [1.46, 7.31, 9.49], [5.85, 5.85, 9.5], [0.0, 5.85, 11.58], [1.46, 7.31, 11.58], [1.47, 7.3, 13.68], [0.0, 5.85, 13.65], [0.01, 5.85, 15.82], [1.48, 7.3, 15.77], [1.45, 7.35, 18.08], [0.0, 5.84, 17.77], [2.92, 0.0, 7.42], [4.38, 1.46, 7.33], [4.38, 1.46, 9.49], [2.92, 8.77, 9.5], [2.92, 0.0, 11.58], [4.39, 1.46, 11.58], [4.39, 1.46, 13.67], [2.92, 8.77, 13.64], [2.94, 0.0, 15.81], [4.39, 1.46, 15.72], [4.4, 1.46, 18.24], [2.91, 0.02, 17.83], [2.92, 2.93, 7.42], [4.38, 4.39, 7.33], [4.38, 4.38, 9.49], [2.92, 2.92, 9.5], [2.92, 2.92, 11.58], [4.39, 4.39, 11.58], [4.39, 4.39, 13.67], [2.93, 2.93, 13.65], [2.96, 2.92, 15.76], [4.41, 4.39, 15.74], [4.36, 4.36, 17.99], [2.95, 2.91, 17.66], [2.92, 5.85, 7.42], [4.38, 7.31, 7.33], [4.38, 7.31, 9.49], [2.92, 5.85, 9.5], [2.92, 5.85, 11.58], [4.39, 7.31, 11.58], [4.38, 7.3, 13.67], [2.92, 5.84, 13.65], [2.91, 5.85, 15.83], [4.36, 7.31, 15.75], [4.4, 7.32, 18.0], [2.92, 5.85, 17.81], [0.55, 4.43, 31.14], [2.49, 2.97, 31.14], [4.44, 3.71, 29.98], [2.5, 5.16, 29.98], [2.5, 2.97, 28.68], [0.55, 4.43, 28.69], [2.5, 5.16, 27.44], [4.44, 3.7, 27.44], [0.55, 4.43, 26.18], [2.5, 2.97, 26.18], [4.43, 3.68, 24.97], [2.49, 5.15, 24.93], [2.48, 2.97, 23.6], [0.56, 4.44, 23.68], [2.54, 5.17, 22.4], [4.5, 3.67, 22.53], [0.72, 4.39, 21.21], [2.49, 2.87, 20.93], [4.45, 3.82, 20.19], [2.67, 5.53, 19.73], [2.5, 7.36, 31.14], [4.44, 5.9, 31.14], [0.54, 6.63, 29.98], [4.45, 8.08, 29.98], [4.45, 5.89, 28.68], [2.5, 7.35, 28.69], [4.45, 8.09, 27.44], [0.55, 6.62, 27.44], [2.5, 7.35, 26.18], [4.45, 5.89, 26.18], [0.56, 6.63, 24.91], [4.46, 8.1, 24.96], [4.45, 5.9, 23.73], [2.48, 7.34, 23.68], [4.39, 8.12, 22.52], [0.49, 6.63, 22.35], [2.36, 7.36, 21.17], [4.41, 5.9, 21.32], [0.19, 6.04, 19.67], [4.49, 7.98, 20.18], [4.44, 1.51, 31.14], [0.55, 0.05, 31.14], [2.49, 0.78, 29.98], [0.55, 2.24, 29.98], [0.55, 0.05, 28.68], [4.44, 1.51, 28.69], [0.55, 2.24, 27.44], [2.5, 0.78, 27.44], [4.45, 1.51, 26.18], [0.55, 0.05, 26.18], [2.5, 0.78, 24.89], [0.55, 2.23, 24.89], [0.56, 0.04, 23.61], [4.44, 1.51, 23.65], [0.55, 2.2, 22.33], [2.49, 0.8, 22.32], [4.43, 1.51, 21.03], [0.56, 0.14, 21.01], [2.56, 0.54, 19.77], [0.46, 2.43, 19.77]], "largest_force_eV_per_A": 0.023}, "run_times": ["structure search with the learned potential PET-MAD and D3 (132 atoms): 277 s on 16 vCPUs (AMD EPYC).", "r²SCAN+rVV10 relaxation of a slab in our DFT code, 7 runs (60 to 132 atoms): 44 to 1,555 s each on 16 vCPUs (AMD EPYC, Intel Xeon).", "r²SCAN+rVV10 single point of a slab in our DFT code, 7 runs (60 to 132 atoms): 29 to 437 s each on 16 vCPUs (AMD EPYC, Intel Xeon)."]}